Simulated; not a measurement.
{"formula": "LiNO3", "space_group": "R-3c", "property": "relaxed structure and ground state", "method": {"name": "revPBE+D3", "program": "dft", "in_general": "The crystal is relaxed with density functional theory in a plane-wave PAW code, using revPBE+D3, with spin. That is revPBE, a GGA functional, with the D3(BJ) correction for dispersion forces. DFT starts from a learned potential's guess (PET-MAD or PET-OMat) where that lies near the starting structure, and from the starting structure too where the guess goes far. A few collinear magnetic orders are tried wherever a moment survives, and the relaxation keeps the starting symmetry unless such an order lowers it. All this is at 0 K, for perfectly ordered crystals, without zero-point energy, spin–orbit coupling or a Hubbard U."}, "values": {"volume_Å3_per_atom": 9.82, "density_g_per_cm3": 2.33, "formation_energy_eV_per_atom": -0.947, "band_gap_eV": 3.12, "least_direct_gap_eV": 3.47, "magnetic_order": "none"}, "structure": {"cell": {"a": 4.729, "c": 15.214}, "sites": [["Li", "6b", 0, 0, 0], ["N", "6a", 0, 0, 0.25], ["O", "18e", 0.2671, 0, 0.25]], "relaxed_in": "revPBE+D3", "starting_structure": "a calculated one from the Materials Project", "before_relaxation": {"space_group": "R-3c", "cell": {"a": 4.655, "c": 14.836}, "sites": [["Li", "6b", 0, 0, 0], ["N", "6a", 0, 0, 0.25], ["O", "18e", 0.2702, 0, 0.25]]}}, "notes_on_the_results": {"notes": ["Relaxed LiNO₃: space group R-3c, 10 atoms in the primitive cell, 9.82 Å³ per atom, 2.33 g/cm³", "Neighbours: Li has 6 O at 2.16 Å [LiO₆ octahedron]. N has 3 O at 1.26 Å. O has 1 N at 1.26 Å and 2 Li at 2.16 Å. The shortest Li–Li distance is 3.73 Å.", "Formation energy: −0.947 eV per atom, from bcc Li (space group Im-3m), N₂ molecules and O₂ molecules.", "Magnetism: no moments survive from a start with parallel spins.", "Band gap (revPBE+D3): 3.12 eV, indirect, from a point near k = (0.24, 0.38, 1) to Γ. The least direct gap is 3.47 eV, at the zone-boundary point k = (0, 0.5, 1). Here k is in the reciprocal axes of the conventional cell."]}, "run_times": {"this_calculation": ["revPBE+D3 single point, 2 runs (10 atoms): 3 s (108 k-points, spin-polarised) and 4 s (432 k-points) on 4 vCPUs (AMD EPYC).", "revPBE+D3 relaxation (10 atoms, 108 k-points, 7 steps): 4 s on 4 vCPUs (AMD EPYC).", "revPBE+D3 single point with band energies, 3 runs (10 atoms, 108 k-points): from 3 s (bands at 19 k-points) to 4 s (bands at 51 k-points) on 4 vCPUs (AMD EPYC), summing to 11 s.", "s-dftd3, D3 dispersion energies at several volumes (10 atoms): 1 s on 4 vCPUs (AMD EPYC).", "Together these used 92 vCPU-seconds."]}}